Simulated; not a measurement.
{"film": "amorphous In–Ga–Zn oxide (In:Ga:Zn = 1:1:2)", "defect": "one added H", "method": "Plane-wave PAW DFT in VASP 6.6.1, with the potentials In_d, Ga_d_GW, Zn, O and H, at 450 eV, in a periodic amorphous cell of about 72 metal atoms, made self-consistent at the one k-point (¼, ¼, ¼). Each run begins with a rough one in PBEsol, which in a charged cell gives a BRMIX warning, as it starts from neutral atoms. Every run is a single point at a structure that r²SCAN relaxed in our DFT code, in a cell that a learned potential had quenched. A defect's structure is a minimum from a search about one site. It needn't be the lowest there, nor its charge the stable one. The cell has one defect for about 100 O, and a uniform background cancels any charge. Its O are matched to the perfect film's by the least movement, which also names any vacant site, and a distance from the defect is from the nearest of that site and its H. r²SCAN and LAK are meta-GGAs, and HSE06 is a screened hybrid. A quadrupole coupling, as NMR sees it, is C_Q = eQV_zz/h, where V_zz is the largest principal value in size of the electric field gradient at the nucleus, with the atoms at rest and no spin. η is that tensor's asymmetry, from 0 to 1, and near 1 the sign of C_Q means little. Q is 2.85783 for ²H, −25.58 for ¹⁷O, 772 for ¹¹⁵In, 107 for ⁷¹Ga and 122 for ⁶⁷Zn, in mb (Pyykkö, Mol. Phys. 116, 1328, 2018), the last good to 8%. The cores are frozen, so their polarisation is left out. The atoms described are any H, any hydroxyl's O, the nearest metal to any H on metal and, where electrons are trapped, the nearby metal or pair of metals whose spheres gain most s electrons in r²SCAN. Beside an H, those must also match the metals that hold the electrons in our DFT code. If that leaves no O or no metal, the most changed one is added, which is that within 4 Å whose 1s level the defect moves most, up or down. In, Ga and Zn count as bonded to O within 2.65, 2.35 and 2.5 Å, and to H within 2.45, 2.2 and 2.25, and H to O within 1.3.", "film's_making": "The film is modelled by 8 cubic, periodic and stoichiometric cells of 162 atoms, with no surface and no hydrogen of their own. A learned potential cooled each from a melt, at 30 K/ps from 1,900 to 700 K, at no pressure. Most compositions were cooled more slowly, but those like this one then tend to crystallise. r²SCAN relaxed the cells to zero pressure, though a cube keeps a shear stress of about 1 GPa, and aged them: it put a vacancy (neutral, and +2) or a proton at each O, or a hydride beside each metal atom, relaxed, undid that and relaxed again, and kept any form that was over 0.04 eV lower with no O–O or metal–metal bond. A wider search can still find lower ones. A sputtered or ALD film isn't made so, and its structure may differ.", "known_errors": "Against PySCF's r²SCAN with all electrons in 11 small molecules, the gradients at In, Ga and Zn were on average 10 to 12% too small with the usual potentials, and 2 to 4% with semicore ones, which free the next s and p shells. With either they were about 4% too small at O, and 3% too large at H. In four cells of amorphous InGaZnO₄, semicore potentials raised In's by 10%, Ga's by 9% and Zn's by 4%. No value here is corrected for that. In five defects' cells with the usual potentials, a cutoff of 600 eV or four k-points moved an element's in r²SCAN by under 1% on average. No larger cell was tried, and no second code has repeated a film.", "lab_check": "Against seven measured couplings of Zn, Ga and O in crystalline oxides and hydroxides, r²SCAN's median miss was 20%, which misses our bar of 15%, LAK's 20% and HSE06's 18%. r²SCAN's were 20 to 26% too small at three Ga, 43% at the one Zn, and up to 17% too large at three O. With semicore potentials, which we tried afterwards, its median miss was 18%. We found none at In or H, or in a film.", "series": "Quadrupole couplings: added H atoms in amorphous In–Ga–Zn oxide (In:Ga:Zn = 1:1:2)", "cell": {"name": "cell 8, site 130", "atoms_with_no_defect": "In18 Ga18 Zn36 O90", "side_Å": 12.73, "film's_density_g/cm³": 5.67}, "charge": "+1", "hydrogen_is": "a hydroxyl", "atoms_within_4_Å_of_the_defect_or_described_below,_by_their_numbers_in_this_cell,_xyz_in_Å": "H 162: 0.00 0.00 0.00; O 99: 0.70 -0.58 0.33; Zn 52: 1.28 0.22 2.06; O 117: -2.18 -1.23 -0.02; O 88: -0.58 0.69 2.43; In 13: -0.59 -2.55 0.41; O 84: 1.04 0.49 -2.40; In 0: 2.27 -0.82 -1.29; O 86: 0.28 -2.38 -1.59; Zn 69: 1.38 2.26 -1.22; O 90: -1.67 0.75 -2.29; Zn 39: -1.03 2.33 1.52; Ga 32: -2.82 0.21 -0.99; In 15: -0.53 -0.91 -2.83; O 139: 0.37 3.03 0.44; O 155: -2.91 1.24 0.56; In 8: -2.57 -0.56 1.96; O 130: 3.14 1.21 -0.87; O 133: -1.35 -2.23 2.51; O 118: 2.93 -2.22 0.04; O 125: 2.99 1.14 2.05; O 78: 1.89 -1.23 3.19; O 152: 0.00 3.12 -2.41", "nuclei": [{"nucleus": "²H of atom 162", "is": "a hydroxyl's H", "neighbours_(and_how_many_O_each_metal_has)": "nearest O at 0.967 and 2.50 Å; its O has Zn at 1.99 Å (4 O), In at 2.27 Å (6 O), In at 2.36 Å (6 O)", "C_Q_MHz": {"r²SCAN": 0.3, "LAK": 0.301, "HSE06": 0.302}, "η": {"r²SCAN": 0.01, "LAK": 0.01, "HSE06": 0.01}}, {"nucleus": "¹⁷O of atom 99", "is": "a hydroxyl's O", "neighbours_(and_how_many_O_each_metal_has)": "Zn at 1.99 Å (4 O), In at 2.27 Å (6 O), In at 2.36 Å (6 O); H at 0.967 Å", "from_the_defect_Å": 0.97, "in_the_perfect_film": "Zn at 1.89 Å (4 O), In at 2.12 Å (6 O), In at 2.13 Å (6 O)", "moved_from_there_Å": 0.07, "in_the_perfect_film_in_r²SCAN": {"C_Q_MHz": 3.85, "η": 0.71}, "C_Q_MHz": {"r²SCAN": -6.75, "LAK": -7.14, "HSE06": -6.7}, "η": {"r²SCAN": 0.19, "LAK": 0.2, "HSE06": 0.19}}, {"nucleus": "¹¹⁵In of atom 0", "is": "the most changed metal within 4 Å", "neighbours": "O at 2.05, 2.11, 2.17, 2.25, 2.27 and 2.55 Å; nearest metal Zn at 3.14 Å", "from_the_defect_Å": 2.74, "in_the_perfect_film": "O at 2.07, 2.12, 2.15, 2.22, 2.26 and 2.52 Å; nearest metal Zn at 3.12 Å", "moved_from_there_Å": 0.15, "in_the_perfect_film_in_r²SCAN": {"C_Q_MHz": 339, "η": 0.47}, "C_Q_MHz": {"r²SCAN": -337, "LAK": -334, "HSE06": -356}, "η": {"r²SCAN": 0.83, "LAK": 0.82, "HSE06": 0.83}}], "other_atoms_within_4_Å": {"columns": "the atom (and its neighbours), its distance from the defect in Å, C_Q in MHz in the perfect film in r²SCAN, the same here in r²SCAN, LAK and HSE06, and η here in r²SCAN", "rows": ["Zn 52 (4 O) 2.43 -17.9 -16.2 -16.4 -16.8 0.93", "O 117 (In2Ga) 2.50 4.45 4.51 4.12 4.76 0.67", "O 88 (InGaZn2) 2.59 -1.94 1.94 1.81 2.02 0.86", "In 13 (6 O) 2.65 127 209 207 221 0.59", "O 84 (In3Zn) 2.66 2.73 2.49 2.41 2.55 0.31", "O 86 (In3Zn) 2.87 -2.11 -2.23 -2.06 -2.39 0.73", "Zn 69 (5 O) 2.92 22.6 -17.4 -17.8 -17.9 0.90", "O 90 (InGaZn2) 2.93 4.64 4.58 4.36 4.73 0.34", "Zn 39 (4 O) 2.96 35.6 40.4 41.3 41.1 0.28", "Ga 32 (4 O) 3.00 -17.2 -16.3 -16.1 -17.0 0.77", "In 15 (5 O) 3.02 233 216 213 226 0.09", "O 139 (Zn4) 3.08 2.39 2.49 2.39 2.52 0.77", "O 155 (InGa2Zn) 3.22 2.73 2.97 2.69 3.21 0.60", "In 8 (6 O) 3.28 -159 -165 -162 -175 0.82", "O 130 (InGaZn2) 3.48 -1.63 -1.49 -1.38 -1.59 0.34", "O 133 (In2Zn2) 3.62 1.49 1.56 1.45 1.71 0.80", "O 118 (In2Ga) 3.68 3.91 3.93 -3.64 4.16 0.95", "O 125 (InGaZn) 3.80 3.28 3.37 3.09 3.57 0.79", "O 78 (In2Zn) 3.91 3.80 3.47 3.26 3.67 0.32", "O 152 (Zn4) 3.94 3.16 3.33 3.24 3.41 0.54"]}, "run_times": ["r²SCAN ground state, with core levels and field gradients, in VASP, 2 runs (162 to 163 atoms): 724 to 765 s each on 16 vCPUs (AMD EPYC).", "LAK ground state, with core levels and field gradients, in VASP (163 atoms): 1,578 s on 16 vCPUs (AMD EPYC).", "HSE06 ground state, with core levels and field gradients, in VASP (163 atoms): 2,439 s on 16 vCPUs (AMD EPYC)."]}